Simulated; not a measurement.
{"material": "Fm-3m Ca(100) on Fm-3m VN(100)", "family": "joints between two conductors", "design": {"substrate": "VN", "film": "Ca", "fit": 1}, "method": "One abrupt interface between two stoichiometric slabs in vacuum, at 0 K, with the film strained to the substrate. Indices are on the axes of each space group's standard setting. Each crystal was relaxed beforehand in r²SCAN+rVV10 in VASP. The learned potential PET-MAD ranked its faces and endings, and with D3 chose the arrangement, and but for magnetic metals and some other magnets set the film's thinning and inner displacements and each slab's far face, which DFT holds as they are. r²SCAN+rVV10 in our DFT code (PAW, 480 eV, dipole correction) relaxed up to 6 Å on each side of the interface, and the same atoms of each slab alone, for up to three pairs of endings. The values are those of the pair with the highest work of separation less the cost of its two cuts, which is the potential's less what the bare slabs gain in DFT.", "check_against_measurements": {"summary": "The works were compared with published values for 30 pairs. The 6 pairs of solid elements, whose values rest on estimated surface energies, were 0.27 J/m² off (root mean square), but the 24 of a metal on a carbide, nitride or boride, mostly measured as liquid drops and then raised by 28% (the median by which the solid metals' calculated surface energies exceed their liquids' measured surface tensions), were 1.3 J/m² too high on average, and their differences hardly beat predicting none (1.15 against 1.26 J/m²). The work functions of 41 faces, nearly all of elements, were 0.31 eV off, and 0.11 eV too low on average. Works between other compounds, and the distance, are unchecked. About a fifth of the library was added after this comparison: most of its magnets, ordered alloys and semimetals, every crystal of over 24 atoms, and those with Pr, Nd or a noble gas.", "properties": {"work of separation": {"bar": "missed, with an error in a change of 1.18 J/m², against a bar of 0.45 and 1.44 for predicting no change", "least_change_taken_as_resolved": "1.45 J/m²"}, "contact potential": {"bar": "missed, with an error in a change of 0.41 eV, against a bar of 0.30 and 0.82 for predicting no change", "least_change_taken_as_resolved": "0.45 eV"}}}, "warnings": ["VN is taken to have no magnetic order, and so has no spin here, whether or not r²SCAN would give it a moment.", "Nothing tests how far the two crystals would react in time, or whether this interface could be grown. Other faces, endings or oxygen contents can give very different values."], "substrate": {"formula": "VN", "space_group": "Fm-3m", "lattice_lengths_A": [4.099, 4.099, 4.099], "face": "(100)", "cells_in_the_ending": 1, "outer_planes_before_relaxing": "VN, VN at 2.0 Å", "on_the_relaxed_bare_face": "each element's outermost atom lies at a depth of 0.0 Å for N and 0.2 Å for V", "bare_work_function_eV": 3.77}, "film": {"formula": "Ca", "space_group": "Fm-3m", "lattice_lengths_A": [5.555, 5.555, 5.555], "face": "(100)", "cells_in_the_ending": 1, "outer_planes_before_relaxing": "Ca, Ca at 2.8 Å", "note": "The lattice lengths are the unstrained crystal's, and the bare levels the strained film's.", "bare_work_function_eV": 2.84}, "fit": "5 cells of Ca(100) on 9 of VN(100), with [031] along [011], in 75.6 Å² and 133 atoms; the film is strained by −1.0% and −1.0% in the plane and +1.2% along its normal", "values": {"work_of_separation_J_per_m2": 1.46, "shortest_distance_across_A": 2.37, "contact_potential_eV": -0.93}, "standard_errors": {}, "definitions": {"work_of_separation_J_per_m2": "The energy to part the interface into two relaxed slabs, with the film still strained.", "shortest_distance_across_A": "The shortest distance between an atom of the substrate and one of the film.", "contact_potential_eV": "The film's work function less the substrate's, on the bare faces that join."}, "search": ["the learned potential PET-MAD, with D3's dispersion, relaxed 32 placings, and has a work of separation of 1.46 J/m² for this one", "VN ends, before relaxing and in one cell of its face, in VN, VN at 2.0 Å"], "other_endings": [], "bonding": "shortest distance across 2.37 Å (Ca–N, the film's atom first); contacts within 1.17 times their covalent radii and 0.7 Å of both atoms' shortest: Ca–N 9.3 per nm² at 2.37–2.74 Å, Ca–V 7.9 per nm² at 2.88–3.11 Å", "structure": {"cell_A": [[8.696, 0.0, 0.0], [0.0, 8.696, 0.0], [0.0, 0.0, 38.4]], "symbols": "V N V N V N V N V N V N V N V N V N V N V N V N V N V N V N V N V N V N V N V N V N V N V N V N V N V N V N V N V N V N V N V N V N V N V N V N V N V N V N V N V N V N V N V N V N V N V N V N V N V N V N V N V N V N Ca Ca Ca Ca Ca Ca Ca Ca Ca Ca Ca Ca Ca Ca Ca Ca Ca Ca Ca Ca Ca Ca Ca Ca Ca", "substrate_atoms": 108, "positions_from_the_learned_potential_A": [[1.45, 1.45, 7.49], [0.0, 2.9, 7.24], [0.0, 8.69, 9.29], [1.45, 1.45, 9.4], [1.45, 1.45, 11.43], [0.0, 0.0, 11.43], [0.15, 8.69, 13.38], [1.53, 1.4, 13.53], [1.58, 1.44, 15.7], [0.05, 0.0, 15.49], [8.68, 8.59, 17.37], [1.5, 1.43, 17.78], [1.45, 4.35, 7.49], [0.0, 5.8, 7.24], [0.0, 2.9, 9.29], [1.45, 4.35, 9.4], [1.45, 4.35, 11.43], [-0.0, 2.9, 11.43], [0.21, 2.9, 13.36], [1.48, 4.44, 13.5], [1.49, 4.42, 15.63], [0.1, 2.9, 15.49], [0.13, 2.89, 17.41], [1.48, 4.44, 17.74], [1.45, 7.25, 7.49], [0.0, 0.0, 7.24], [0.0, 5.79, 9.29], [1.45, 7.24, 9.4], [1.45, 7.25, 11.43], [-0.0, 5.8, 11.43], [8.57, 5.79, 13.37], [1.44, 7.2, 13.52], [1.46, 7.19, 15.67], [8.67, 5.79, 15.49], [8.66, 5.91, 17.41], [1.46, 7.2, 17.79], [4.35, 1.45, 7.49], [2.9, 2.9, 7.24], [2.9, 8.69, 9.29], [4.35, 1.45, 9.4], [4.35, 1.45, 11.43], [2.9, -0.0, 11.43], [2.94, 8.56, 13.36], [4.29, 1.44, 13.49], [4.31, 1.41, 15.67], [2.94, 8.63, 15.53], [2.84, 8.59, 17.48], [4.38, 1.46, 17.68], [4.35, 4.35, 7.49], [2.9, 5.8, 7.24], [2.9, 2.9, 9.29], [4.35, 4.35, 9.4], [4.35, 4.35, 11.43], [2.9, 2.9, 11.43], [2.77, 2.93, 13.37], [4.39, 4.35, 13.44], [4.41, 4.35, 15.54], [2.93, 2.92, 15.47], [2.82, 3.03, 17.39], [4.41, 4.29, 17.71], [4.35, 7.25, 7.49], [2.9, 0.0, 7.24], [2.9, 5.79, 9.29], [4.35, 7.24, 9.4], [4.35, 7.25, 11.43], [2.9, 5.8, 11.43], [2.97, 5.97, 13.36], [4.48, 7.26, 13.49], [4.44, 7.23, 15.63], [2.97, 5.82, 15.45], [3.11, 5.73, 17.36], [4.43, 7.24, 17.69], [7.25, 1.45, 7.49], [5.8, 2.9, 7.24], [5.8, 8.69, 9.29], [7.25, 1.45, 9.4], [7.25, 1.45, 11.43], [5.8, -0.0, 11.43], [5.84, 0.16, 13.37], [7.37, 1.46, 13.5], [7.31, 1.52, 15.61], [5.83, 0.05, 15.48], [5.98, 0.19, 17.4], [7.38, 1.49, 17.76], [7.25, 4.35, 7.49], [5.8, 5.8, 7.24], [5.8, 2.9, 9.29], [7.25, 4.35, 9.4], [7.25, 4.35, 11.43], [5.8, 2.9, 11.43], [5.82, 2.71, 13.36], [7.29, 4.24, 13.49], [7.25, 4.26, 15.62], [5.79, 2.85, 15.44], [5.89, 2.91, 17.38], [7.31, 4.34, 17.69], [7.25, 7.25, 7.49], [5.8, 0.0, 7.24], [5.8, 5.79, 9.29], [7.25, 7.24, 9.4], [7.25, 7.25, 11.43], [5.8, 5.8, 11.43], [6.02, 5.78, 13.36], [7.28, 7.32, 13.5], [7.22, 7.27, 15.62], [5.86, 5.77, 15.44], [5.82, 5.69, 17.37], [7.2, 7.27, 17.74], [5.55, 7.57, 31.16], [4.67, 4.97, 28.44], [5.54, 7.58, 25.65], [4.65, 4.95, 22.82], [5.44, 7.4, 19.89], [7.28, 4.1, 31.16], [6.41, 1.49, 28.44], [7.28, 4.1, 25.65], [6.43, 1.48, 22.84], [7.26, 4.13, 20.05], [2.07, 5.83, 31.16], [1.2, 3.23, 28.44], [2.06, 5.84, 25.65], [1.21, 3.26, 22.86], [1.81, 5.85, 19.93], [3.81, 2.36, 31.16], [2.93, 8.45, 28.44], [3.8, 2.37, 25.65], [2.94, 8.43, 22.84], [4.03, 2.16, 19.95], [0.33, 0.62, 31.16], [8.15, 6.71, 28.44], [0.33, 0.63, 25.65], [8.13, 6.74, 22.84], [0.48, 0.91, 20.01]], "relaxed_positions_A": [[1.45, 1.45, 7.49], [0.0, 2.9, 7.24], [0.0, 8.69, 9.29], [1.45, 1.45, 9.4], [1.45, 1.45, 11.43], [0.0, 0.0, 11.43], [0.04, 8.65, 13.4], [1.48, 1.35, 13.51], [1.48, 1.43, 15.63], [0.0, 0.0, 15.51], [8.62, 8.6, 17.39], [1.46, 1.4, 17.77], [1.45, 4.35, 7.49], [0.0, 5.8, 7.24], [0.0, 2.9, 9.29], [1.45, 4.35, 9.4], [1.45, 4.35, 11.43], [0.0, 2.9, 11.43], [0.21, 2.89, 13.38], [1.43, 4.47, 13.47], [1.43, 4.36, 15.55], [0.01, 2.9, 15.51], [0.12, 2.89, 17.43], [1.44, 4.42, 17.71], [1.45, 7.25, 7.49], [0.0, 0.0, 7.24], [0.0, 5.79, 9.29], [1.45, 7.24, 9.4], [1.45, 7.25, 11.43], [0.0, 5.8, 11.43], [8.48, 5.8, 13.38], [1.37, 7.2, 13.51], [1.46, 7.23, 15.63], [8.68, 5.81, 15.51], [8.56, 5.93, 17.43], [1.43, 7.16, 17.78], [4.35, 1.45, 7.49], [2.9, 2.9, 7.24], [2.9, 8.69, 9.29], [4.35, 1.45, 9.4], [4.35, 1.45, 11.43], [2.9, 0.0, 11.43], [2.89, 8.51, 13.38], [4.22, 1.44, 13.47], [4.36, 1.44, 15.57], [2.9, 8.69, 15.54], [2.8, 8.58, 17.48], [4.34, 1.46, 17.66], [4.35, 4.35, 7.49], [2.9, 5.8, 7.24], [2.9, 2.9, 9.29], [4.35, 4.35, 9.4], [4.35, 4.35, 11.43], [2.9, 2.9, 11.43], [2.69, 2.91, 13.4], [4.34, 4.35, 13.42], [4.36, 4.3, 15.47], [2.9, 2.9, 15.46], [2.84, 2.99, 17.36], [4.37, 4.27, 17.67], [4.35, 7.25, 7.49], [2.9, 0.0, 7.24], [2.9, 5.79, 9.29], [4.35, 7.24, 9.4], [4.35, 7.25, 11.43], [2.9, 5.8, 11.43], [2.91, 5.99, 13.41], [4.46, 7.26, 13.46], [4.32, 7.26, 15.54], [2.9, 5.78, 15.46], [3.01, 5.69, 17.35], [4.36, 7.24, 17.67], [7.25, 1.45, 7.49], [5.8, 2.9, 7.24], [5.8, 8.69, 9.29], [7.25, 1.45, 9.4], [7.25, 1.45, 11.43], [5.8, 0.0, 11.43], [5.8, 0.23, 13.39], [7.36, 1.47, 13.5], [7.27, 1.49, 15.59], [5.8, 0.01, 15.49], [5.94, 0.16, 17.4], [7.35, 1.5, 17.76], [7.25, 4.35, 7.49], [5.8, 5.8, 7.24], [5.8, 2.9, 9.29], [7.25, 4.35, 9.4], [7.25, 4.35, 11.43], [5.8, 2.9, 11.43], [5.79, 2.68, 13.39], [7.26, 4.23, 13.47], [7.25, 4.35, 15.56], [5.81, 2.9, 15.46], [5.83, 2.92, 17.38], [7.27, 4.35, 17.69], [7.25, 7.25, 7.49], [5.8, 0.0, 7.24], [5.8, 5.79, 9.29], [7.25, 7.24, 9.4], [7.25, 7.25, 11.43], [5.8, 5.8, 11.43], [5.99, 5.79, 13.4], [7.21, 7.34, 13.5], [7.2, 7.24, 15.59], [5.78, 5.79, 15.46], [5.74, 5.72, 17.37], [7.11, 7.27, 17.77], [5.49, 7.56, 31.22], [4.62, 4.95, 28.49], [5.49, 7.57, 25.7], [4.6, 4.93, 22.9], [5.4, 7.37, 19.9], [7.23, 4.08, 31.22], [6.36, 1.47, 28.49], [7.23, 4.09, 25.7], [6.39, 1.46, 22.93], [7.19, 4.12, 20.04], [2.01, 5.82, 31.22], [1.14, 3.21, 28.49], [2.01, 5.83, 25.7], [1.16, 3.25, 22.94], [1.71, 5.79, 19.93], [3.75, 2.34, 31.22], [2.88, 8.43, 28.49], [3.75, 2.35, 25.7], [2.88, 8.41, 22.87], [4.04, 2.12, 19.95], [0.27, 0.6, 31.22], [8.1, 6.69, 28.49], [0.27, 0.61, 25.7], [8.07, 6.72, 22.9], [0.45, 0.99, 20.01]], "largest_force_eV_per_A": 0.061}, "run_times": ["structure search with the learned potential PET-MAD and D3 (133 atoms): 356 s on 16 vCPUs (AMD EPYC).", "r²SCAN+rVV10 relaxation of a slab in our DFT code, 3 runs (25 to 133 atoms): 10 to 783 s each on 16 vCPUs (AMD EPYC, Intel Xeon).", "r²SCAN+rVV10 single point of a slab in our DFT code, 3 runs (25 to 133 atoms): 16 to 252 s each on 16 vCPUs (AMD EPYC)."]}